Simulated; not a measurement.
{"formula": "TlAg2RuF8", "space_group": "P2/m", "property": "magnetic ground state among collinear orders", "method": {"name": "r²SCAN", "program": "dft", "known_error": "On oxides and halides that come out as metals without a U in our tests, it told rightly whether a magnet has a net moment or is an antiferromagnet in 25 of 44, and gave moments to 32 of 38 that have no magnetic order. Its competing phases and elements may have used any of our builds. Put on one zero, their energies agreed within 0.13 meV per atom in nine of ten, but about one magnetic run in fifty ended in another state."}, "notes": ["The moments are spins alone, and a site's is that within a sphere whose radius is about 0.4 of its atom's shortest bond. That holds only a third to three quarters of a 4d or 5d ion's spin.", "A label such as F2 counts that element's sites, in the structure's order.", "The values with spin–orbit coupling rest on a further run, with no atom moved and the spins started along c. All the others leave it out.", "Without a U, r²SCAN can turn an insulating oxide or halide with moments into a metal.", "The magnetic orders were compared without spin–orbit coupling, which is strong on Ru, and can change which is lowest.", "r²SCAN can give a metal moments that are too large, or that the real one lacks, and can choose the wrong order."], "caution": "Some of these results are doubtful; see the notes after them.", "values": {"magnetic_order": "antiferromagnetic", "kind_of_order_is_decided_in_this_method": false, "net_moment_μB_per_formula_unit": 0.0, "site_moments_μB": {"Ru": [1.43, -1.43], "F2": [0.09, -0.09], "F3": [0.1, -0.1]}, "with_spin_orbit": {"sizes_of_spin_moments_μB": {"Ru": 1.42}}, "without_it_on_the_same_k_points": {"sizes_of_spin_moments_μB": {"Ru": 1.43}}, "list_of_orders": [{"order": "parallel spins", "energy_meV_per_magnetic_atom": 0}, {"order": "the ground state's order (spins opposed in none of the Ru–Ru pairs at 4.62 Å, all at 5.27 Å and all at 7.75 Å)", "energy_meV_per_magnetic_atom": 0.1}, {"order": "spins opposed in none of the Ru–Ru pairs at 4.62 Å, none at 5.27 Å and all at 7.75 Å", "energy_meV_per_magnetic_atom": 2.9}, {"order": "spins opposed in all of the Ru–Ru pairs at 4.62 Å, all at 5.27 Å and none at 7.75 Å", "energy_meV_per_magnetic_atom": 7.2}]}, "structure": {"cell": {"a": 4.59, "b": 7.773, "c": 5.291, "beta": 101.42}, "sites": [["Tl", "1a", 0, 0, 0], ["Ag", "2l", 0.5, 0.2353, 0.5], ["Ru", "1b", 0, 0.5, 0], ["F", "2m", 0.5718, 0, 0.2691], ["F", "2n", 0.3681, 0.5, 0.2386], ["F", "4o", 0.1207, 0.3256, 0.7939]], "relaxed_in": "r²SCAN", "starting_structure": "a calculated one from the Alexandria database"}, "ground_state": {"method": "r²SCAN", "program": "dft", "energy_above_hull_meV_per_atom": 77}, "notes_on_the_results": {"notes": ["By their coarse meshes of k-points, the list's energies can be several meV off.", "The crystal's relaxation moved far from the starting structure.", "The magnetic order is undecided, since the lowest states are too close to rank with confidence. One of them has a net moment of 3.0 μB per formula unit, and the values are for another. Spins are parallel out to 4.59 Å, and opposed in all of the Ru–Ru pairs at 5.29 Å and in all at 6.28 Å. The spins form alternating (011) layers, 4.3 Å apart.", "This is the lowest state found from 19 collinear starts. The list's distances and energies, per Ru, are from rougher runs with fewer k-points, on the structure relaxed from parallel spins. With the two compared states relaxed and with the full k-points, this state lies 1.8 meV per Ru below parallel spins. The list leaves out further states, from +8.5 up."]}}